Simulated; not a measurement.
{"formula": "Cr2O2(PO4)(P2O7)", "space_group": "P2_1/c", "property": "relaxed structure and formation energy", "method": {"name": "r²SCAN+U (U = 1 eV on Cr)", "program": "dft", "known_error": "On oxides and halides with a U in our tests, it missed measured formation enthalpies by 0.03 eV per atom and volumes by 1% on average. Its competing phases and elements may have used any of our builds. Put on one zero, their energies agreed within 0.13 meV per atom in nine of ten, but about one magnetic run in fifty ended in another state."}, "notes": ["A learned potential took the relaxation's first steps, and DFT finished it. No distortion of lower symmetry was looked for, except any that an order of spins or orbitals brings, so the crystal may be unstable against one.", "The hull is built from a list of measured and predicted phases of these elements, in the same method. Most of those were relaxed by a learned potential and then loosely by DFT, which in a few left the potential's cell as it was.", "The energies of the metals with a U, and of O₂, F₂ and Cl₂, each have a shift that is fitted to measured formation enthalpies.", "The states at the Fermi level are averaged over about 0.1 eV.", "A label such as Cr1 counts that element's sites, in the structure's order.", "The formation energy is relative to Cr's fitted energy, black P (measured enthalpies usually start from red P or else from white P, which lies higher) and O₂'s fitted energy.", "r²SCAN+U can choose the wrong magnetic order, or give one to a crystal that really has none."], "caution": "Some of these results are doubtful; see the notes after them.", "values": {"formation_energy_eV_per_atom": -2.016, "energy_above_hull_meV_per_atom": 97, "band_gap_eV": 0.0, "states_at_fermi_level_per_eV_per_atom": 0.14, "unenhanced_sommerfeld_coefficient_mJ_per_K2_per_mol_of_atoms": 0.34, "density_g_per_cm3": 3.01, "volume_Å3_per_atom": 12.39, "magnetic_order": "ferromagnetic", "kind_of_order_is_decided_in_this_method": true, "net_moment_μB_per_formula_unit": 1.0, "dimensions_of_bonding": 3, "is_polar": false, "nearest_neighbours_Å": {"P–O": 1.5, "Cr–O": 1.54}, "neighbours": {"Cr1": "6 O (1 at 1.54, 4 at 1.87 to 1.89 and 1 at 2.23 Å) [CrO₆ octahedron, uneven bonds, angles 78 to 101°]", "Cr2": "6 O (1 at 1.54 and 5 at 1.87 to 2.13 Å) [CrO₆ octahedron, uneven bonds, angles 81 to 99°]", "P1, P2 and P3": "4 O at 1.50 to 1.61 Å", "O1, O2, O3, O4, O10, O11, O12 and O13": "1 P at 1.51 to 1.54 Å and 1 Cr at 1.87 to 1.90 Å (P–O–Cr 129 to 153°)", "O5 and O6": "1 P at 1.50 to 1.51 Å and 1 Cr at 2.13 to 2.23 Å (P–O–Cr 131 to 145°)", "O7 and O9": "1 Cr at 1.54 Å", "O8": "2 P at 1.58 and 1.61 Å (127° apart)"}, "lowest_mixture_of_other_formulas": [{"formula": "Cr2P4O13", "space_group": "P2_1/c", "share_of_atoms": 0.528, "formation_energy_eV_per_atom": -2.445, "structure_is_from": "the Materials Project"}, {"formula": "CrPO4", "space_group": "Imma", "share_of_atoms": 0.333, "formation_energy_eV_per_atom": -2.47, "structure_is_from": "the Materials Project"}, {"formula": "O2", "share_of_atoms": 0.139}], "energy_above_that_mixture_meV_per_atom": 97}, "structure": {"cell": {"a": 6.114, "b": 21.396, "c": 8.427, "beta": 125.98}, "sites": [["Cr", "4e", 0.0562, 0.0635, 0.2878], ["Cr", "4e", 0.2418, 0.7116, 0.956], ["P", "4e", 0.0392, 0.5827, 0.6514], ["P", "4e", 0.1459, 0.2044, 0.4231], ["P", "4e", 0.4805, 0.1024, 0.2099], ["O", "4e", 0.011, 0.7369, 0.6937], ["O", "4e", 0.0259, 0.0195, 0.7997], ["O", "4e", 0.0637, 0.1506, 0.2764], ["O", "4e", 0.0727, 0.1896, 0.5651], ["O", "4e", 0.1514, 0.5746, 0.5337], ["O", "4e", 0.2041, 0.6223, 0.8313], ["O", "4e", 0.2107, 0.0541, 0.5102], ["O", "4e", 0.2516, 0.1161, 0.9858], ["O", "4e", 0.2882, 0.7231, 0.5469], ["O", "4e", 0.2958, 0.5679, 0.2794], ["O", "4e", 0.3636, 0.0589, 0.286], ["O", "4e", 0.4432, 0.6669, 0.1972], ["O", "4e", 0.4504, 0.2143, 0.5482]], "relaxed_in": "r²SCAN+U (U = 1 eV on Cr)", "before_relaxation": {"source": "a calculated one from the Alexandria database", "space_group": "P2_1/c", "cell": {"a": 6.213, "b": 21.777, "c": 8.556, "beta": 125.84}, "sites": [["Cr", "4e", 0.0547, 0.0633, 0.284], ["Cr", "4e", 0.2364, 0.7097, 0.9497], ["P", "4e", 0.0298, 0.5827, 0.6431], ["P", "4e", 0.1491, 0.2037, 0.4267], ["P", "4e", 0.4854, 0.1013, 0.2141], ["O", "4e", 0.0037, 0.7378, 0.6878], ["O", "4e", 0.0305, 0.0209, 0.8033], ["O", "4e", 0.067, 0.1507, 0.2804], ["O", "4e", 0.0784, 0.1892, 0.569], ["O", "4e", 0.141, 0.5742, 0.5256], ["O", "4e", 0.1955, 0.623, 0.8193], ["O", "4e", 0.208, 0.0525, 0.5083], ["O", "4e", 0.2569, 0.1162, 0.9924], ["O", "4e", 0.2867, 0.7242, 0.5438], ["O", "4e", 0.2977, 0.5672, 0.2816], ["O", "4e", 0.3687, 0.0579, 0.2886], ["O", "4e", 0.435, 0.6646, 0.1902], ["O", "4e", 0.4513, 0.2131, 0.5521]]}}, "notes_on_the_results": {"notes": ["Through its 6 O, each Cr shares corners with 5 P. Through their 4 O, P1 and P3 each share corners with 3 Cr and 1 P (P–O–P 127°). Through its 4 O, P2 shares corners with 4 Cr.", "No other structure of this formula was found to lie lower.", "Occupations of the d shells' natural orbitals, out of 1 for each spin, with U = 1 eV on Cr: Cr1, majority 0.90, 0.47, 0.46 × 2, 0.36 and minority 0.40, 0.34, 0.31 × 2, 0.17; Cr2, majority 0.86, 0.48, 0.47, 0.46, 0.37 and minority 0.41, 0.34, 0.31, 0.30, 0.19.", "The electrons with a U may settle in several states, and this is the lowest that a search found in this cell.", "Its Fermi level lies about 0.3 eV below a gap of about 1.1 eV, with 4 holes between them for every 72 atoms.", "The crystal comes out as a metal with its U, which suits insulators: a U favours moments, and an order of charges or orbitals that would open a gap can be missed."]}, "run_times": {"relaxation_and_ground_state": ["The learned potential PET-OMat, first guess at the structure, which DFT may not use (72 atoms): 23 s on 4 vCPUs (AMD EPYC).", "r²SCAN+U single point, 40 runs: from 15 s (72 atoms, 9 k-points, spin-polarised, light settings) to 8.8 min (144 atoms, 60 k-points, spin-polarised) on 16 vCPUs, summing to 67 min.", "r²SCAN+U search for the lowest filling of the orbitals, 2 runs (72 atoms, 6 k-points, spin-polarised, light settings): 48 s to 5.0 min each on 16 vCPUs (AMD EPYC).", "r²SCAN+U relaxation, 4 runs (72 atoms, 42 k-points): from 2.4 min (spin-polarised, 8 steps) to 3.8 min (spin-polarised, 5 steps) on 16 vCPUs (AMD EPYC), summing to 11 min.", "r²SCAN+U single point with band energies, 2 runs (72 atoms, 120 k-points, spin-polarised): 3.1 min (bands at 50 k-points) and 3.5 min (bands at 102 k-points) on 16 vCPUs (AMD EPYC).", "Together these used 24 vCPU-hours."]}}